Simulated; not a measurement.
{"formula": "BaAgSF", "space_group": "P4/nmm", "property": "surface energy and band edges", "of": {"face": "(1 0 0)", "termination": "BaAgSF, with BaAgSF at 2.12 Å beneath it as cut"}, "method": {"name": "r²SCAN on a slab, with HSE06 for the band edges that are marked so", "program": "dft", "known_error": "In our tests on ten faces, ionisation energies were on average 0.4 eV off in HSE06 and 0.8 in r²SCAN, and up to 1.1 and 1.7 too low (MgO), and seven faces' affinities 0.3 and 0.4 eV off on average, and up to 0.9 and 1.2; the surface energy is untested."}, "notes": ["The band edges are the crystal's own, and leave out the face's states in the gap.", "The cut breaks 10.1 Ba–S (3.35 Å), 5.0 Ag–S (2.69 Å) and 5.0 Ba–F (2.63 Å) bonds per nm², besides 5.0 Ag–Ag (3.00 Å) contacts, for the two new faces together.", "The slab is bare and stoichiometric. A learned potential (PET-OMat) chose its cut and starting positions, from which r²SCAN relaxed it, with its middle held. A reconstruction may have been missed.", "The remaining notes are on the crystal's structure and ground state.", "r²SCAN puts Cu's and Ag's filled d levels too high, so such a compound's gap is typically 0.6 to 1.1 eV too narrow, and can close."], "values": {"surface_energy_J_per_m2": 0.68, "ionisation_energy_eV": 4.29, "electron_affinity_eV": 2.39, "ionisation_energy_hse06_eV": 4.69, "electron_affinity_hse06_eV": 2.16, "gap_at_face_eV": 1.63, "filled_surface_states_above_valence_top_eV": 0.27, "tensile_surface_stress_averaged_over_directions_N_per_m": -0.3, "outer_atoms_move_out_from_slab_middle_A": {"Ba": -0.15, "F": 0.13, "S": 0.01, "Ag": -0.36}}, "structure": {"origin_choice": 2, "cell": {"a": 4.245, "c": 9.37}, "sites": [["Ag", "2a", 0.75, 0.25, 0], ["Ba", "2c", 0.25, 0.25, 0.3339], ["S", "2c", 0.25, 0.25, 0.8239], ["F", "2b", 0.75, 0.25, 0.5]], "relaxed_in": "r²SCAN", "starting_structure": "a calculated one from the Materials Project", "slab": {"atoms": 40, "thickness_A": 21.2, "surface_cell": {"a": 4.24, "b": 9.37, "gamma": 90.0}}}, "ground_state": {"method": "r²SCAN", "program": "dft", "energy_above_hull_meV_per_atom": 0, "magnetic_order": "none"}, "run_times": {"this_property": ["The learned potential PET-OMat, first guess at the structure, which DFT may not use (8 atoms): 9 s on 4 vCPUs (Intel Xeon).", "The learned potential PET-OMat, screening and relaxations of candidate slabs, 3 runs (at most 128 atoms): from 82 s (1 face) to 4.6 min (12 faces) on 16 vCPUs (AMD EPYC), summing to 7.3 min.", "r²SCAN relaxation in a fixed cell, 8 runs (8 k-points, cell with vacuum): from 18 s (24 atoms, 6 steps) to 42 s (48 atoms, 5 steps) on 16 vCPUs (AMD EPYC), summing to 3.4 min.", "r²SCAN single point, 5 runs (cell with vacuum): from 14 s (40 atoms, 15 k-points) to 30 s (48 atoms, 10 k-points) on 16 vCPUs (AMD EPYC), summing to 1.7 min.", "r²SCAN single point, 10 runs: from 7 s (8 atoms, 80 k-points) to 47 s (24 atoms, 10 k-points, cell with vacuum) on 4 vCPUs (AMD EPYC), summing to 4.0 min.", "r²SCAN single point with band energies, 4 runs (bands at 21 k-points, cell with vacuum): from 28 s (40 atoms, 15 k-points) to 53 s (48 atoms, 10 k-points) on 16 vCPUs (AMD EPYC), summing to 2.6 min.", "r²SCAN single point with band energies, 2 runs (8 atoms, bands at 1 k-point): 5 s (75 k-points) and 6 s (64 k-points) on 4 vCPUs (AMD EPYC).", "HSE06 single point, 5 runs: from 13 s (8 atoms, 64 k-points) to 41 s (24 atoms, 6 k-points, cell with vacuum) on 16 vCPUs (AMD EPYC), summing to 2.7 min.", "Together these used 5.0 vCPU-hours.", "These runs were for 4 cuts of its faces together."]}}